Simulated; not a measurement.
{"formula": "HfSiO4", "space_group": "I4_1/amd", "property": "electric field gradients and quadrupole couplings", "method": {"name": "r²SCAN", "program": "dft", "known_error": "In our tests on 74 crystals, 83 quadrupole couplings of various elements lay typically 10% from the measured ones, and within 25% four times in five, though small ones can be far off."}, "notes": ["The gradients are for atoms at rest. Vzz is the tensor's principal value of largest size. A coupling is the size of eQVzz/h, for the isotope's tabulated quadrupole moment Q (Stone, IAEA, INDC(NDS)-0833, 2021).", "Spin–orbit coupling is left out, which can move the gradients at and beside Hf. In our tests it moved some heavy elements' by next to nothing, and Bi's in Bi₂Se₃ by over half.", "The remaining notes are on the crystal's structure and ground state.", "The gap in r²SCAN is typically 20 to 30% too narrow, by our tests."], "caution": "Some of these results are doubtful; see the notes after them.", "values": {"sites": {"Hf": {"Vzz_1e21_V_per_m2": 13.7, "asymmetry": 0.0, "isotope": "177Hf", "quadrupole_coupling_size_MHz": 1117, "highest_NQR_line_MHz": 239}, "Si": {"Vzz_1e21_V_per_m2": -2.14, "asymmetry": 0.0}, "O": {"Vzz_1e21_V_per_m2": 4.7, "asymmetry": 0.84, "Vzz_axis": "towards a neighbouring Si", "isotope": "17O", "quadrupole_coupling_size_MHz": 2.91, "highest_NQR_line_MHz": 0.79}}}, "structure": {"origin_choice": 2, "cell": {"a": 6.582, "c": 5.971}, "sites": [["Hf", "4a", 0, 0.75, 0.125], ["Si", "4b", 0, 0.25, 0.375], ["O", "16h", 0, 0.0654, 0.1949]], "relaxed_in": "r²SCAN", "starting_structure": "a measured one from the Crystallography Open Database"}, "ground_state": {"method": "r²SCAN", "program": "dft", "energy_above_hull_meV_per_atom": 0, "magnetic_order": "none"}, "notes_on_the_results": {"notes": ["By Löwdin's projections, O's p orbital along the axis of Vzz holds 1.63 electrons, and the two across it 1.74 each on average. These counts move charge from anions to cations, so they compare only between sites with like neighbours, and to about 0.03 electron. So small an imbalance says little about the gradient.", "Where the asymmetry is near 1, Vzz's sign and axis say little."]}, "run_times": {"this_property": ["r²SCAN single point with electric field gradients (12 atoms, 7×7×7 k-mesh): 19 s on 4 vCPUs (Intel Xeon).", "r²SCAN single point (12 atoms, 7×7×7 k-mesh): 18 s on 4 vCPUs (Intel Xeon).", "Together these used 2.5 vCPU-minutes."]}}